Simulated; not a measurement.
{"formula": "CuNi(CN)4", "space_group": "Cmcm", "property": "effective masses", "method": {"name": "r²SCAN+rVV10 without spin–orbit coupling or phonons, as the bare bands' conductivity masses, averaged over each edge's carriers at 300 K", "program": "The DFT code and BoltzTraP2 26.3.1", "known_error": "We have no test on magnets or on bands as narrow as its electrons' and holes', whose masses depend strongly on the functional, and whose real carriers often hop as small polarons."}, "notes": ["The layers lie in the ab plane.", "A carrier's mass is the harmonic mean over directions.", "The distance to the next band is the least at one k-point, among the states within 0.1 eV of the edge.", "The masses are averaged over magnetic domains.", "The moments are held in their order, which a real crystal may have lost at 300 K. Another order, even of nearly the same energy, can halve or double a heavy mass.", "Values are capped at 50 mₑ. A heavier mass is only rough, and the interpolation's noise can make it far too light.", "The remaining notes are on the crystal's structure and ground state.", "Without a U, the gap in r²SCAN+rVV10 of a compound with moments on an open d shell can be several times too narrow.", "r²SCAN+rVV10 can choose the wrong magnetic order, or give one to a crystal that really has none."], "caution": "Some of these results are doubtful; see the notes after them.", "values": {"electron_mass_mₑ": 10, "electron_masses_by_direction_mₑ": {"along b": 6.7, "along a": 6.7, "along c": "over 50"}, "electron_mass_within_layers_mₑ": 6.7, "electron_density_of_states_mass_mₑ": 14, "effective_density_of_conduction_states_at_300_K_per_cm3": 1.3e+21, "distance_to_the_next_conduction_band_of_its_spin_eV": 0.0, "hole_mass_mₑ": 6.0, "hole_masses_by_direction_mₑ": {"along c": 2.0, "along b": "over 50", "along a": "over 50"}, "hole_mass_within_layers_mₑ": "over 50", "hole_density_of_states_mass_mₑ": 15, "effective_density_of_valence_states_at_300_K_per_cm3": 1.4e+21, "distance_to_the_next_valence_band_of_its_spin_eV": 0.0}, "structure": {"cell": {"a": 9.813, "b": 9.863, "c": 5.981}, "sites": [["Cu", "4c", 0, 0.1126, 0.25], ["Ni", "4c", 0, 0.612, 0.25], ["C", "4c", 0, 0.4266, 0.25], ["C", "4c", 0, 0.7977, 0.25], ["C", "8g", 0.1867, 0.6124, 0.25], ["N", "4c", 0, 0.3091, 0.25], ["N", "4c", 0, 0.9154, 0.25], ["N", "8g", 0.1954, 0.1127, 0.25]], "relaxed_in": "r²SCAN+rVV10", "starting_structure": "a calculated one from the Materials Cloud three-dimensional crystals database, as copied in the data set Massive Atomic Diversity"}, "ground_state": {"method": "r²SCAN+rVV10", "program": "dft", "energy_above_hull_meV_per_atom": 406, "magnetic_order": "antiferromagnetic"}, "notes_on_the_results": {"notes": ["Electrons: 6.68 mₑ along b, 6.74 along a and 380 along c, with a harmonic mean of 9.98. Within the layers the mass runs from 6.68 mₑ along b to 6.74 along a, with a harmonic mean of 6.71. Their density-of-states mass, with all bands and valleys, is 13.6 mₑ. Two bands of one spin meet at the edge.", "Holes: 2.05 mₑ along c, over 130 along b and over 130 along a, with a harmonic mean of 5.97. Within the layers the mass runs from over 120 mₑ along b to over 130 along a, with a harmonic mean of over 130. Their density-of-states mass, with all bands and valleys, is 14.9 mₑ. At the edge's own wavevector, the next band of its spin lies 0.02 eV lower. Among the states within 0.1 eV of the edge, that vertical distance falls to zero.", "The gap of these bands, 1.20 eV, is well under HSE06's, 3.83, but HSE06 can overstate the gaps of such compounds, so either may be the nearer.", "The magnetic cell is twice as large as the crystal's primitive cell. That folds the bands, so the next band can be the same one, brought from another wavevector.", "A check of the slopes at some points suggests that the interpolation makes the holes about 11% too heavy."]}, "run_times": {"this_property": ["r²SCAN+rVV10 single point with band energies, 9 runs (40 atoms, 64 k-points, spin-polarised): from 44 s (bands at 2 k-points) to 2.6 min (bands at 160 k-points) on 16 vCPUs (AMD EPYC), summing to 17 min.", "BoltzTraP2, band interpolation and Boltzmann transport (40 atoms, 12 bands, 739 irreducible k-points): 29 s on 4 vCPUs (Intel Xeon).", "Together these used 4.5 vCPU-hours."]}}